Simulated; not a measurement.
{"formula": "Ba2CaUO6", "space_group": "C2/m", "property": "point defect", "of": {"defect": "Li on Ca's site"}, "method": {"name": "HSE06 supercell at one k-point, with the atoms held where r²SCAN left them after a search in PBEsol, and corrected for its size", "program": "VASP 6.6.1, with our DFT code for the band gap and the permittivities, and pydefect 0.10.1 for the correction"}, "notes": ["Charges from +1 to −1 were calculated, in a supercell of 60 atoms whose images lie 10.6 Å apart. There, at one mean-value k-point, away from Γ, VASP relaxed nine defect structures with PBEsol, and then, with r²SCAN, the best at each charge that the defect held. A relaxation stops, often at its first step in the second functional, once it is predicted to gain under 4 meV more in the first or 8 meV in the second, and that gain is counted. One that runs out of steps may have up to 50 meV left. The size correction (after Kumagai and Oba) uses a static permittivity of 14.0 to 19.5 by axis.", "This Li has no valence electron left to give once the defect's charge is −1, so at +1 the further holes are on the host's atoms. Only the nearest neighbours are listed, so longer bonds may be left out.", "The remaining notes are on the crystal's structure and ground state.", "Where empty 5f levels set the gap, that in r²SCAN can be far narrower than a hybrid functional's, and we haven't tested it against measurement.", "With spin–orbit coupling a gap in r²SCAN is usually too narrow, so it needn't be nearer the real one than the gap without."], "caution": "Some of these results are doubtful; see the notes after them.", "structure": {"cell": {"a": 10.617, "b": 6.117, "c": 6.193, "beta": 125.52}, "sites": [["Ba", "4i", 0.2502, 0, 0.7431], ["Ca", "2a", 0, 0, 0], ["U", "2d", 0, 0.5, 0.5], ["O", "4i", 0.2652, 0, 0.1902], ["O", "8j", 0.0413, 0.2621, 0.3063]], "relaxed_in": "r²SCAN", "starting_structure": "a calculated one from the Alexandria database"}, "values": {"host_band_gap_eV": 4.11, "stable_charges": null, "transition_levels": [{"charges": "+1/-1", "above_valence_band_eV": null, "below_conduction_band_eV": null}]}, "ground_state": {"method": "r²SCAN", "program": "our DFT code", "energy_above_hull_meV_per_atom": 0, "magnetic_order": "none"}, "notes_on_the_results": {"notes": ["VASP then ran HSE06 on two of the defect's structures and on the perfect cell, with the atoms held. Those are the states that were stable in r²SCAN or might become so, and the hybrid hasn't tested any other charge. The valence-band top is the perfect cell's highest level, moved by r²SCAN's step from its k-point to the true top, and the gap of 4.1 eV is HSE06's by our DFT code. These values leave out spin–orbit coupling, which narrows the ground state's gap by 0.29 eV.", "The study in r²SCAN has these doubts. At a charge of +1, but for the move of the valence-band top to HSE06's, holes are bound hardly more deeply than in the perfect crystal, if at all, and may lie on the host. So that charge isn't counted. Whether a charge more positive than 0 is stable isn't known, since that turns on an energy that this method can't give. The hybrid ran only on its structures, so a level beside a charge of +1 isn't settled here either.", "As the Fermi level rises through the gap, the defect's charge seems to go from +1 to −1. (+1/−1) isn't settled: at a charge of 0, the search for a trapped hole found only one that has at most a quarter of its orbital on any one atom, and whose depth this method can't give. Such a carrier can still be a small polaron that one atom shares with its neighbours. By r²SCAN or r²SCAN+rVV10, with the self-interaction taken out, most that we examined had over two thirds of their orbital on seven atoms. Whatever that state's energy, the charges +1 and −1 cross 0.88 eV above the valence-band top and 3.24 eV below the conduction-band bottom, so the acceptor level is at least that deep. The charge of +1 may not be stable at all, since the state at a charge of 0 may lie lower.", "Counting from the valence-band top, the study from r²SCAN's energies, in the same gap, has (+1/−1) unsettled at 0.81 eV. Not all of that study's levels are settled.", "At a charge of −1, it has 6 O at 2.30 to 2.36 Å, where Ca had 6 O at 2.33 Å. At a charge of +1, it has 6 O at 2.10 to 2.40 Å, where Ca had 6 O at 2.33 Å, and 2 O atoms have moved 0.9 Å off their sites, and two O have formed a bond of 1.52 Å.", "At a charge of +1, HSE06 leaves a force of 1.3 eV/Å, net of any in the perfect cell, on an atom, so that state might gain up to some tenths of an eV by relaxing.", "Much of the conduction-band bottom lies on U, whose 5f levels r²SCAN misplaces, so the defect's levels are less sure than usual.", "HSE06 often makes so wide a gap too narrow, by a few tenths of an eV or, in the widest, by over 2 eV, so levels may lie further from one edge or both than is given, and one just inside the true gap may be missed.", "Another form of this crystal is 1 meV per atom lower, so this one may be unstable to a distortion that this supercell can't hold."], "on_the_method": {"known_error": "Only two deep acceptors' levels were checked, which were 0.06 and 0.13 eV deeper than measured."}}, "run_times": {"this_property": ["Our DFT code, r²SCAN single point (10 atoms, 60 k-points): 7 s on 4 vCPUs (Intel Xeon).", "Our DFT code, HSE06 single point with band energies (10 atoms, 60 k-points, bands at 7 k-points): 62 s on 16 vCPUs (Intel Xeon).", "Our DFT code, r²SCAN single point with band energies (10 atoms, 5×5×5 k-mesh, bands at 4 k-points): 13 s on 4 vCPUs (Intel Xeon).", "Our DFT code, r²SCAN DFPT Γ-point phonons, permittivity and Born charges with their ground state (10 atoms, 108 k-points, 288-point k-mesh for the field's response in a reduced basis, 768-point k-mesh for the sum of the electric susceptibility): 11 min on 16 vCPUs (Intel Xeon).", "pydefect, finite-size charge corrections, 16 runs: 2 to 3 s each on 4 vCPUs (AMD EPYC), summing to 38 s.", "Its runs, timed or not, include those on the perfect crystal, and the semilocal search for the defect's structures."]}}